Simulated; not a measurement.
{"formula": "SrLaAgTe3", "space_group": "Pnma", "property": "relaxed structure and formation energy", "method": {"name": "r²SCAN+rVV10", "program": "dft"}, "notes": ["A learned potential took the relaxation's first steps, and DFT finished it. No distortion of lower symmetry was looked for, except any that an order of spins or orbitals brings, so the crystal may be unstable against one.", "The values with spin–orbit coupling rest on a further run, with no atom moved. All the others leave it out.", "The hull is built from a list of measured and predicted phases of these elements, in the same method. Most of those were relaxed by a learned potential and then loosely by DFT, which in a few left the potential's cell as it was.", "In our tests the cohesive energies of 22 transition metals missed by 0.4 eV per atom on average, and a compound carries its elements' errors in proportion.", "A label such as Te1 counts that element's sites, in the structure's order.", "Our list of phases has no other structure of this formula, so none was compared.", "r²SCAN+rVV10 puts Cu's and Ag's filled d levels too high, so such a compound's gap is typically 0.6 to 1.1 eV too narrow, and can close.", "With spin–orbit coupling a gap in r²SCAN+rVV10 is usually too narrow, so it needn't be nearer the real one than the gap without."], "caution": "Some of these results are doubtful; see the notes after them.", "structure": {"cell": {"a": 11.794, "b": 4.508, "c": 14.778}, "sites": [["Ag", "4c", 0.2365, 0.25, 0.2249], ["Sr", "4c", 0.2761, 0.25, 0.5066], ["La", "4c", 0.0185, 0.25, 0.7431], ["Te", "4c", 0.0477, 0.25, 0.1086], ["Te", "4c", 0.2647, 0.25, 0.8408], ["Te", "4c", 0.4127, 0.25, 0.0992]], "relaxed_in": "r²SCAN+rVV10", "before_relaxation": {"source": "a calculated one from the Open Quantum Materials Database", "space_group": "Pnma", "cell": {"a": 11.842, "b": 4.526, "c": 14.861}, "sites": [["Ag", "4c", 0.2394, 0.25, 0.2235], ["Sr", "4c", 0.2704, 0.25, 0.5078], ["La", "4c", 0.0156, 0.25, 0.7455], ["Te", "4c", 0.0503, 0.25, 0.1067], ["Te", "4c", 0.2629, 0.25, 0.8407], ["Te", "4c", 0.4187, 0.25, 0.1001]]}}, "values": {"formation_energy_eV_per_atom": -1.487, "energy_above_hull_meV_per_atom": 14, "cohesive_energy_eV_per_atom": 4.3, "band_gap_eV": 1.35, "gap_is_direct": true, "least_direct_gap_eV": 1.35, "density_g_per_cm3": 6.06, "volume_Å3_per_atom": 32.74, "magnetic_order": "none", "formation_energy_with_spin_orbit_eV_per_atom": -1.48, "band_gap_with_spin_orbit_eV": 1.15, "least_direct_gap_with_spin_orbit_eV": 1.15, "dimensions_of_bonding": 3, "is_polar": false, "nearest_neighbours_Å": {"Ag–Te": 2.79, "La–Te": 3.2, "Sr–Te": 3.36}, "neighbours": {"Ag": "4 Te (1 at 2.79, 1 at 2.81 and 2 at 2.83 Å) and 4 La (2 at 3.67 and 2 at 3.79 Å) [AgTe₄ tetrahedron, angles 101 to 114°]", "Sr": "7 Te at 3.36 to 3.63 Å", "La": "6 Te (2 at 3.20 and 4 at 3.24 Å) and 4 Ag (2 at 3.67 and 2 at 3.79 Å) [LaTe₆ octahedron, angles 85 to 94°]", "Te1": "1 Ag at 2.81 Å, 2 La at 3.24 Å and 3 Sr (2 at 3.42 and 1 at 3.63 Å)", "Te2": "2 Ag at 2.83 Å (106° apart), 2 La at 3.24 Å and 2 Sr at 3.36 Å", "Te3": "1 Ag at 2.79 Å, 2 La at 3.20 Å and 2 Sr at 3.45 Å"}, "shortest_distances_of_other_pairs_Å": {"Ag–Sr": 3.94}, "lowest_mixture_of_other_formulas": [{"formula": "LaTe2", "space_group": "P4bm", "share_of_atoms": 0.5, "formation_energy_eV_per_atom": -1.642, "structure_is_from": "the Materials Project"}, {"formula": "SrTe", "space_group": "Fm-3m", "share_of_atoms": 0.333, "formation_energy_eV_per_atom": -2.04, "structure_is_from": "the Materials Project"}, {"formula": "Ag", "share_of_atoms": 0.167}], "energy_above_that_mixture_meV_per_atom": 14}, "notes_on_the_results": {"notes": ["Through its 4 Te, Ag shares edges with 3 Sr and 4 La, and corners with 2 Ag (Ag–Te–Ag 106°) and 3 Sr. Through its 7 Te, Sr shares faces with 2 Sr, edges with 3 Ag, 2 Sr and 4 La, and corners with 3 Ag and 6 La. Through its 6 Te, La shares edges with 4 Ag, 4 Sr and 2 La, and corners with 6 Sr and 2 La (La–Te–La 131°).", "The formation energy is relative to fcc Ag, fcc Sr (ferromagnetic in r²SCAN+rVV10, unlike the real metal; the moments lower that metal by about 8 meV per Sr atom), double hcp La and trigonal Te.", "No moments survive from a start with parallel spins.", "The band gap is direct, at Γ.", "Its band edges weren't searched for again with spin–orbit coupling, so its gap with that may be too wide."], "on_the_method": {"known_error": "On compounds with a large volume per atom in our tests, it missed measured formation enthalpies by 0.06 eV per atom and volumes by 1.7% on average. Its competing phases and elements may have used any of our builds. Put on one zero, their energies agreed within 0.13 meV per atom in nine of ten, but about one magnetic run in fifty ended in another state."}}, "run_times": {"relaxation_and_ground_state": ["The learned potential PET-MAD, first guess at the structure, which DFT may not use (24 atoms): 25 s on 4 vCPUs (AMD EPYC).", "r²SCAN+rVV10 single point, 2 runs (24 atoms): 16 s (12 k-points, spin-polarised) and 23 s (60 k-points) on 16 vCPUs (Intel Xeon).", "r²SCAN+rVV10 single point (24 atoms, 12 k-points): 27 s on 4 vCPUs (Intel Xeon).", "r²SCAN+rVV10 relaxation (24 atoms, 12 k-points, 7 steps): 13 s on 16 vCPUs (AMD EPYC).", "r²SCAN+rVV10 single point with band energies (24 atoms, 12 k-points, bands at 36 k-points): 24 s on 16 vCPUs (AMD EPYC).", "r²SCAN+rVV10 single point with band energies (24 atoms, 12 k-points, bands at 4 k-points): 34 s on 4 vCPUs (Intel Xeon).", "r²SCAN+rVV10+SOC single point with band energies (24 atoms, 12 k-points, bands at 10 k-points): 2.0 min on 16 vCPUs (Intel Xeon).", "Together these used 58 vCPU-minutes."]}}